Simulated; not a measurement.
{"formula": "Rb4KF6", "space_group": "R-3c", "property": "Bader charges", "method": {"name": "r²SCAN, with Bader's analysis of the density", "program": "our DFT code", "known_error": "In our tests on over 100 crystals, our DFT code's and VASP's mean charges of an element differed by 0.01 e in the median, and by about 0.3 e at most, in perchlorates, where our DFT code's match a calculation with all the electrons."}, "notes": ["A Bader charge is not an oxidation state: in a salt it's usually smaller, and in an alloy it also counts how the atoms share the space.", "Our own script averages the atoms' charges, and gives any maximum of the density on a bond between two like atoms of a non-metal or metalloid to those atoms.", "Electrons between the atoms, as in an electride, count as an atom's unless the density has a maximum there.", "The remaining notes are on the crystal's structure and ground state.", "r²SCAN can give a metal moments that are too large, or that the real one lacks, and can choose the wrong order."], "caution": "The crystal's structure or ground state is in some doubt; see the notes after the results.", "structure": {"cell": {"a": 10.797, "c": 13.74}, "sites": [["Rb", "6a", 0, 0, 0.25], ["Rb", "18e", 0.3736, 0, 0.25], ["K", "6b", 0, 0, 0], ["F", "36f", 0.0195, 0.1971, 0.3894]], "relaxed_in": "r²SCAN", "starting_structure": "a calculated one from the Alexandria database"}, "values": {"mean_charges_e": {"Rb": 0.9, "K": 0.86, "F": -0.74}, "mean_basin_volumes_Å3": {"Rb": 26.0, "K": 16.7, "F": 17.9}}, "ground_state": {"method": "r²SCAN", "program": "our DFT code", "energy_above_hull_meV_per_atom": 66, "magnetic_order": "ferromagnetic", "kind_of_order_is_decided_in_this_method": false}, "notes_on_the_results": {"notes": ["The remaining notes are on the crystal's structure and ground state.", "The magnetic order is undecided, since the lowest states are too close to rank with confidence.", "The ground state's Fermi level lies less than 0.1 eV below a gap of about 6.7 eV, with 2 holes between them for every 22 atoms. The crystal's carriers and moments are those of holes in its anions' p bands. A functional without exact exchange spreads such holes too far, and so can a hybrid on the same symmetric structure. A real crystal would probably trap them, on single anions or in bonds between two, and not be a magnetic metal."]}, "run_times": {"this_property": ["Our DFT code, r²SCAN single point with Bader charges (22 atoms, 200 k-points, spin-polarised): 46 s on 16 vCPUs (Intel Xeon)."]}}